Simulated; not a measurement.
{"formula": "Cu2CdSnS4", "space_group": "I-42m", "property": "point defect", "of": {"defect": "Cu on Cd's site"}, "method": {"name": "HSE06 supercell at one k-point, with the atoms relaxed from where r²SCAN left them after a search in PBEsol, and corrected for its size, with r²SCAN's changes of energy in a larger supercell of 128 atoms", "program": "VASP 6.6.1, with our DFT code for the band gap and the permittivities, our DFT code for the step to the valence-band top and the gap's change on relaxing, and pydefect 0.10.1 for the correction", "known_error": "This sort of defect wasn't checked systematically, but donors' levels deeper than 0.1 eV were 0.3 eV from measured ones on average, and anion vacancies' 0.5 eV; those tests had no larger supercell and no relaxation in the hybrid. Any check of this hybrid's levels against measurement, here or in the notes, used r²SCAN's step from the supercell's highest filled level to the valence-band top. None was repeated with the hybrid's own step, which is used here. That step is calculated in our DFT code, and is taken to be the same in VASP."}, "notes": ["Charges from +1 to −3 were calculated, in a supercell of 48 atoms whose images lie 10.4 Å apart. There, at one mean-value k-point, away from Γ, VASP relaxed 15 defect structures with PBEsol, and then, with r²SCAN, the best at each charge that the defect held. A relaxation stops, often at its first step in the second functional, once it is predicted to gain under 4 meV more in the first or 8 meV in the second, and that gain is counted. One that runs out of steps may have up to 50 meV left. The size correction (after Kumagai and Oba) uses a static permittivity of 11.6 to 11.7 by axis, from our DFT code's perturbation theory with r²SCAN. That functional gives this crystal a direct gap of only 0.29 eV, so the permittivity is a rough one, from a coarse k-mesh that avoids the points of high symmetry.", "Where Cu has a partly filled d or f shell, its levels are less sure, since its starting structures and spins are r²SCAN's, and a hybrid too can misplace such a shell.", "Only the nearest neighbours are listed, so longer bonds may be left out.", "The remaining notes are on the crystal's structure and ground state.", "r²SCAN puts Cu's and Ag's filled d levels too high, so such a compound's gap is typically 0.6 to 1.1 eV too narrow, and can close."], "caution": "Some of these results are doubtful; see the notes after them.", "values": {"host_band_gap_eV": 1.21, "stable_charges": [0, -1], "transition_levels": [{"charges": "0/-1", "above_valence_band_eV": null, "below_conduction_band_eV": null}]}, "structure": {"cell": {"a": 5.582, "c": 10.882}, "sites": [["Cu", "4d", 0, 0.5, 0.25], ["Cd", "2a", 0, 0, 0], ["Sn", "2b", 0, 0, 0.5], ["S", "8i", 0.2416, 0.2416, 0.3603]], "relaxed_in": "r²SCAN", "starting_structure": "a calculated one from the Materials Project"}, "ground_state": {"method": "r²SCAN", "program": "our DFT code", "energy_above_hull_meV_per_atom": 6, "magnetic_order": "none"}, "notes_on_the_results": {"notes": ["VASP then relaxed the perfect cell and three of the defect's structures in HSE06, on the same lattice. The perfect cell's atoms moved by up to 0.04 Å, which gained 0.15 eV, and the defect's structures were given the same moves beforehand. The valence-band top is the perfect cell's highest level, moved by HSE06's own step from its k-point to the true top. The gap of 1.21 eV is HSE06's by our DFT code on r²SCAN's structure, plus the 0.14 eV by which relaxing widened it in the crystal's own cell. These values leave out spin–orbit coupling, which narrows the ground state's gap by 0.03 eV. The step from the perfect cell's highest filled level to the valence-band top is 0.17 eV, by two HSE06 runs in our DFT code: the relaxed perfect supercell at its one k-point, and the crystal's own cell on a k-mesh, with its atoms given that part of the supercell's moves which keeps the crystal's symmetry. Having only one k-point shifts that level, usually downwards through the exact exchange, and counting the step from it cancels that error.", "A carrier is widely spread in the hybrid. In so small a cell its exchange with itself and the size correction then make its level too deep, so that isn't settled. In our tests such acceptors came out 0.15 to 0.35 eV deeper than measured.", "With r²SCAN, VASP also relaxed the states that are stable or nearly so in a larger supercell, of 128 atoms whose images lie 15.6 Å apart, and corrected them likewise. That changed their energies by −0.13 eV at +1, −0.02 eV at 0 and −0.03 eV at −1. HSE06 wasn't run in that cell, and its energies at those charges are given the same changes.", "As the Fermi level rises through the gap, the defect's charge goes from 0 to −1. (0/−1) isn't settled, and came out 0.25 eV above the valence-band top and 0.95 eV below the conduction-band bottom. No positive state was found to be stable in the gap (though the crossing (+1/0) lies only 0.02 eV inside the valence band).", "Counting from the valence-band top, the study from r²SCAN's energies, in HSE06's gap of 1.07 eV on r²SCAN's structure, has (0/−1) at 0.12 eV.", "At a charge of −1, it has 4 S at 2.36 Å, where Cd had 4 S at 2.53 Å. At a charge of 0, with one unpaired electron, it has 4 S at 2.35 Å, where Cd had 4 S at 2.53 Å.", "The defect's own relaxation in HSE06 gained 0.03 eV at +1, 0.03 eV at 0 and 0.04 eV at −1. At a charge of 0 a carrier has a wide orbital, which in so small a cell gains up to 0.13 eV too much by exchange with itself, so it may be bound that much less.", "The following capture's numbers are only for information, and aren't settled, since its level isn't. At a charge of 0 the defect can capture an electron from the conduction-band bottom, which frees 0.95 eV. The atoms then move, by 0.7 amu^½ Å in mass-weighted distance, and give 0.07 eV to phonons, so the emission peaks at 0.89 eV. Of that relaxation, 0.05 eV is the correction for the cell's size, mostly for the ions' polarisation beyond it. The motion and its forces are only those within the cell. They relax too little within the cell for the phonons' energy to be told from noise, but by a classical estimate the band is 0.14 eV wide at half its height at 300 K. As it came, that energy is 32 meV, for a Huang–Rhys factor of 2.0, which is only for information. The two states' parabolas cross 3.0 eV up, which is the classical barrier to capture without light. Any error in HSE06's gap passes into these energies."]}, "run_times": {"this_property": ["Our DFT code, HSE06 single point with band energies (8 atoms, 5×5×5 k-mesh, bands at 2 k-points): 56 s on 16 vCPUs (AMD EPYC).", "Our DFT code, r²SCAN single point with band energies (8 atoms, 147 k-points, bands at 4 k-points): 10 s on 4 vCPUs (AMD EPYC).", "Our DFT code, r²SCAN DFPT permittivity and Born charges with their ground state (8 atoms, 75 k-points): 9.0 min on 4 vCPUs (AMD EPYC).", "Our DFT code, r²SCAN DFPT Γ-point phonons with their ground state (8 atoms, 75 k-points): 8.0 min on 16 vCPUs (AMD EPYC).", "pydefect, finite-size charge corrections, 21 runs: 2 to 5 s each on 4 vCPUs, summing to 51 s.", "Our DFT code, HSE06 single point of the perfect supercell for the step to the valence-band top (48 atoms, 1 k-point): 1.8 min on 16 vCPUs (Intel Xeon).", "Our DFT code, HSE06 single point with band edges, on the relaxed atoms, for the step to the valence-band top (8 atoms, 125 k-points): 90 s on 16 vCPUs (Intel Xeon).", "Our DFT code, HSE06 single point with band edges for the step to the valence-band top (8 atoms, 125 k-points): 28 s on 16 vCPUs (Intel Xeon).", "Its runs, timed or not, include those on the perfect crystal, and the semilocal search for the defect's structures."]}}